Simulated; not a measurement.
{"formula": "Ca5Pd4Au", "space_group": "P4/mmm", "property": "relaxed structure and formation energy", "method": {"name": "r²SCAN", "program": "dft", "known_error": "On alloys and other crystals with few anions or none in our tests, it missed measured formation enthalpies by 0.05 eV per atom and volumes by 1.5% on average. Its competing phases and elements may have used any of our builds. Put on one zero, their energies agreed within 0.13 meV per atom in nine of ten, but about one magnetic run in fifty ended in another state."}, "notes": ["A learned potential took the relaxation's first steps, and DFT finished it. No distortion of lower symmetry was looked for, except any that an order of spins or orbitals brings, so the crystal may be unstable against one.", "The values with spin–orbit coupling rest on a further run, with no atom moved. All the others leave it out.", "The hull is built from a list of measured and predicted phases of these elements, in the same method. Most of those were relaxed by a learned potential and then loosely by DFT, which in a few left the potential's cell as it was.", "In our tests the cohesive energies of 22 transition metals missed by 0.4 eV per atom on average, and a compound carries its elements' errors in proportion.", "The states at the Fermi level are averaged over about 0.1 eV.", "A label such as Ca1 counts that element's sites, in the structure's order.", "The formation energy is relative to fcc Ca, fcc Pd (ferromagnetic in r²SCAN, unlike the real metal; the moments lower that metal by about 10 meV per Pd atom) and fcc Au.", "Our list of phases has no other structure of this formula, so none was compared."], "values": {"formation_energy_eV_per_atom": -0.699, "energy_above_hull_meV_per_atom": 19, "cohesive_energy_eV_per_atom": 3.72, "band_gap_eV": 0.0, "states_at_fermi_level_per_eV_per_atom": 0.35, "unenhanced_sommerfeld_coefficient_mJ_per_K2_per_mol_of_atoms": 0.83, "density_g_per_cm3": 6.24, "volume_Å3_per_atom": 21.89, "magnetic_order": "none", "formation_energy_with_spin_orbit_eV_per_atom": -0.695, "band_gap_with_spin_orbit_eV": 0.0, "states_at_fermi_level_with_spin_orbit_per_eV_per_atom": 0.34, "dimensions_of_bonding": 3, "is_polar": false, "nearest_neighbours_Å": {"Ca–Pd": 3.03, "Ca–Au": 3.12}, "neighbours": {"Ca1": "8 Pd at 3.04 Å and 6 Ca (2 at 3.47 and 4 at 3.52 Å)", "Ca2": "8 Pd (4 at 3.03 and 4 at 3.04 Å) and 6 Ca (1 at 3.47, 1 at 3.48 and 4 at 3.52 Å)", "Ca3": "4 Pd at 3.04 Å, 4 Au at 3.12 Å and 5 Ca (1 at 3.48 and 4 at 3.52 Å)", "Pd1": "8 Ca (4 at 3.03 and 4 at 3.04 Å) and 6 Pd (1 at 3.47, 1 at 3.48 and 4 at 3.52 Å)", "Pd2": "8 Ca at 3.04 Å, 5 Pd (1 at 3.47 and 4 at 3.52 Å) and 1 Au at 3.61 Å", "Au": "8 Ca at 3.12 Å, 4 Au at 3.52 Å and 2 Pd at 3.61 Å"}, "lowest_mixture_of_other_formulas": [{"formula": "Ca4Pd3Au", "space_group": "Pmm2", "share_of_atoms": 0.8, "formation_energy_eV_per_atom": -0.73, "structure_is_by_analogy": true}, {"formula": "CaPd", "space_group": "Cmcm", "share_of_atoms": 0.2, "formation_energy_eV_per_atom": -0.67, "structure_is_by_analogy": true}], "energy_above_that_mixture_meV_per_atom": 19}, "structure": {"cell": {"a": 3.521, "c": 17.65}, "sites": [["Ca", "1a", 0, 0, 0], ["Ca", "2g", 0, 0, 0.1967], ["Ca", "2g", 0, 0, 0.3938], ["Pd", "2h", 0.5, 0.5, 0.0986], ["Pd", "2h", 0.5, 0.5, 0.2954], ["Au", "1d", 0.5, 0.5, 0.5]], "relaxed_in": "r²SCAN", "before_relaxation": {"source": "a calculated one from the Alexandria database", "space_group": "P4/mmm", "cell": {"a": 3.564, "c": 17.659}, "sites": [["Ca", "1a", 0, 0, 0], ["Ca", "2g", 0, 0, 0.1962], ["Ca", "2g", 0, 0, 0.3932], ["Pd", "2h", 0.5, 0.5, 0.0987], ["Pd", "2h", 0.5, 0.5, 0.2952], ["Au", "1d", 0.5, 0.5, 0.5]]}}, "notes_on_the_results": {"notes": ["The relaxed crystal is itself among the listed phases, one from Alexandria.", "No lower state came from starting with parallel spins."]}, "run_times": {"relaxation_and_ground_state": ["The learned potential PET-MAD, first guess at the structure, which DFT may not use (10 atoms): 17 s on 4 vCPUs (AMD EPYC).", "r²SCAN single point, 5 runs (10 atoms): from 10 s (144 k-points, light settings) to 19 s (392 k-points) on 4 vCPUs (AMD EPYC), summing to 73 s.", "r²SCAN relaxation (10 atoms, 256 k-points, 4 steps): 12 s on 16 vCPUs (AMD EPYC).", "r²SCAN single point with band energies (10 atoms, 256 k-points, bands at 130 k-points): 12 s on 16 vCPUs (AMD EPYC).", "r²SCAN single point with density of states (10 atoms, 98 k-points, 784-point k-mesh for the density of states): 27 s on 4 vCPUs (AMD EPYC).", "r²SCAN+SOC single point with density of states (10 atoms, 98 k-points, 784-point k-mesh for the density of states): 34 s on 16 vCPUs (AMD EPYC).", "Together these used 23 vCPU-minutes."]}}